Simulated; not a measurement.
{"material": "Yb on α-Ga₂O₃(0001)", "family": "contacts to zinc oxide and gallium oxide", "design": {"semiconductor": "alpha-Ga2O3", "face": "(0001)", "contact": "Yb"}, "name": "Yb on α-Ga₂O₃(0001)", "semiconductor": "alpha-Ga2O3", "semiconductor_face": "(0001)", "contact": "Yb", "contact_structure": "fcc", "contact_space_group": "Fm-3m", "spin": "none, so any magnetic order is left out", "terminating_element": null, "segregated_element": null, "method": "Periodic cells of alternating semiconductor and contact, each with two interfaces and its own orientation of the contact, which takes the strain. The learned potential PET-MAD chose each cell's endings and arrangement. Our DFT code then relaxed all but the semiconductor's middle in r²SCAN (PAW, 480 eV). A barrier joins r²SCAN's Fermi level to the bulk's HSE06 band edges through the electrostatic potential in that middle, with spin–orbit coupling in the valence edge. It and the interface energy are means of the cell's two interfaces. The interface energy is against the bulk semiconductor and the strained contact, whose strain energy is r²SCAN's, at the chemical potentials given, which are in the middle of any range that is left free, and against the pure element for any added atoms. What any stress in that crystal adds to their difference is taken out. The comparison with measurements doesn't test that strain energy. The interface energy with no reservoir has each cell at the potentials that favour it least, of those that the two crystals allow. A relaxation has settled once its forces are under 0.12 eV/Å and the next step promises under 0.03 eV, or once they are under 0.35 eV/Å and two steps have gained under 0.03 eV.", "check_against_measurements": {"summary": "This method failed its comparison with measurements on such contacts. Against published electron barriers of 28 contacts on ZnO and β-Ga₂O₃, it was 0.57 eV off (root mean square), and 0.28 eV too low on average. The difference between two contacts was 0.75 eV off, which is worse than the 0.25 eV of predicting none, as it makes barriers vary with the metal far more than measured ones do. Compounds and interface energies are unchecked. That comparison came before the search was made to favour stoichiometric faces, and a rerun of most of its cases was still worse than predicting none. The calculated gaps of ZnO and β-Ga₂O₃ are only 2.50 and 4.19 eV, against a measured 3.35 (as quoted in Allen's thesis, University of Canterbury, 2008) and 4.88 (as quoted by Mock et al., Physical Review B 96, 245205, 2017), so hole barriers are probably too low. So these values are this method's, and aren't known to be a real contact's.", "properties": {}}, "notes": ["every interface is clean and at 0 K; the search lets the outer 3 to 4 Å of each crystal mix, which for a reactive metal can take up most or all of the contact, as that may be only 11 Å thick", "the search is short and can miss the lowest arrangement, and the barriers have no image lowering or band bending", "the k-mesh is shifted to leave out the zone's centre, so states at a band's very edge aren't sampled; a negative barrier means that the Fermi level lies in the band, and its size is rough", "VASP supplied the band edges' small steps from the k-mesh to the true extrema, and the spin–orbit shift", "in choosing the cells, any more or less O than a stoichiometric face has was priced at whichever end of the semiconductor's range of chemical potentials favours it least"], "caution": "Some of these results are doubtful; see the notes after them.", "electron_barrier_eV": -0.32, "hole_barrier_eV": 4.94, "hse06_band_gap_eV": 4.62, "interface_energy_J_per_m2": -6.57, "interface_energy_with_no_reservoir_J_per_m2": -4.0, "values_are": "means over the cells", "cells_without_a_result": 0, "barrier_standard_error_eV": 0.27, "barrier_standard_error_is": "from the 0.27 eV by which such a contact's cells usually scatter", "chemical_potentials_against_the_elements_eV": {"Ga": -2.59, "O": -1.72, "Yb": 0.0}, "cells": [{"contact_face": "(100)", "contact_strains_percent": [-0.4, -4.2], "area_angstrom2": 64.5, "formula": "Ga60O102Yb26", "electron_barrier_eV": -0.32, "hole_barrier_eV": 4.94, "interface_energy_J_per_m2": -6.57, "rough_electron_barriers_at_the_semiconductors_upper_and_lower_faces_from_the_field_in_its_middle_eV": [-0.43, -0.21], "k_mesh": [6, 2, 1], "largest_force_eV_per_angstrom": 0.349, "relaxation_settled": false, "thickest_mixed_layer_angstrom": 5.0, "contact_atoms": 26, "contact_atoms_over_3.6_angstrom_from_the_semiconductors": 2, "structure_from_the_learned_potential": {"lattice_angstrom": [[4.984, 0.0, 0.0], [-2.492, 12.95, 0.0], [0.553, 3.569, 38.472]], "species": ["Yb", "Yb", "Yb", "O", "Yb", "O", "Yb", "O", "O", "Ga", "Yb", "O", "Yb", "O", "Yb", "O", "Yb", "Ga", "O", "O", "O", "Yb", "Yb", "Ga", "Ga", "Ga", "Ga", "O", "O", "O", "O", "O", "O", "O", "O", "O", "Ga", "Ga", "Ga", "Ga", "Ga", "Ga", "O", "O", "O", "O", "O", "O", "O", "O", "O", "Ga", "Ga", "Ga", "Ga", "Ga", "Ga", "O", "O", "O", "O", "O", "O", "O", "O", "O", "Ga", "Ga", "Ga", "Ga", "Ga", "Ga", "O", "O", "O", "O", "O", "O", "O", "O", "O", "Ga", "Ga", "Ga", "Ga", "Ga", "Ga", "O", "O", "O", "O", "O", "O", "O", "O", "O", "Ga", "Ga", "Ga", "Ga", "Ga", "Ga", "O", "O", "O", "O", "O", "O", "O", "O", "O", "Ga", "Ga", "Ga", "Ga", "Ga", "Ga", "O", "O", "O", "O", "O", "O", "O", "O", "O", "Ga", "Ga", "Ga", "Ga", "Ga", "Ga", "O", "O", "O", "O", "O", "O", "O", "O", "O", "Ga", "Ga", "Ga", "Ga", "Ga", "Ga", "O", "O", "O", "O", "O", "O", "O", "O", "O", "Ga", "Ga", "Ga", "Ga", "Ga", "O", "O", "O", "O", "Yb", "Yb", "O", "O", "Ga", "O", "Yb", "Yb", "Yb", "O", "O", "O", "Yb", "O", "Yb", "Yb", "Yb", "Yb", "Yb", "Yb", "Yb", "Yb", "Yb"], "cartesian_positions_angstrom": [[1.856, 8.028, -16.42], [-0.595, 10.602, -16.204], [4.455, 0.21, -16.035], [1.899, 10.624, -16.149], [1.937, 2.64, -15.971], [1.965, 0.134, -16.091], [-0.681, 5.145, -16.168], [-0.551, 2.664, -15.804], [-0.596, 10.304, -13.897], [1.709, 5.824, -14.321], [1.89, 10.469, -13.614], [1.999, 2.276, -13.551], [-0.445, 12.856, -13.537], [4.559, -0.013, -13.562], [-0.493, 2.82, -13.484], [0.06, 5.251, -13.463], [-0.84, 7.76, -13.381], [2.13, 3.194, -11.745], [3.077, 6.991, -11.425], [-0.082, 12.327, -11.352], [0.268, 2.665, -11.253], [4.795, 0.18, -11.045], [-0.078, 5.475, -10.983], [2.467, 9.95, -10.566], [-0.077, 11.659, -9.631], [2.608, 7.114, -9.656], [0.008, 2.793, -9.36], [-0.949, 10.043, -9.196], [1.733, 11.45, -9.173], [1.578, 5.683, -9.114], [1.758, 8.734, -9.139], [4.014, 1.285, -9.025], [-0.801, 4.402, -9.02], [-0.637, 7.087, -9.016], [1.506, 0.138, -8.948], [1.765, 2.809, -8.908], [0.026, 8.637, -8.177], [2.502, 4.329, -8.087], [2.435, 12.918, -7.937], [2.44, 1.44, -7.704], [0.028, 5.773, -7.653], [2.507, 10.036, -7.601], [0.75, 9.973, -6.884], [-1.501, 8.62, -6.823], [0.806, 7.343, -6.797], [3.276, 5.646, -6.784], [3.392, -0.015, -6.765], [3.266, 2.975, -6.757], [0.966, 4.35, -6.747], [-1.755, 11.56, -6.759], [0.74, 1.304, -6.683], [2.511, 7.177, -5.904], [-0.014, 11.496, -5.894], [-0.009, 2.897, -5.885], [2.489, 4.308, -5.301], [0.016, 8.608, -5.323], [4.98, 0.028, -5.215], [-0.761, 4.195, -4.501], [1.739, 5.893, -4.508], [-0.97, 7.193, -4.524], [1.752, 8.524, -4.54], [-0.746, 10.182, -4.536], [1.515, 11.501, -4.519], [-0.754, 12.802, -4.491], [4.211, 1.575, -4.476], [1.507, 2.876, -4.498], [0.0, 5.755, -3.657], [2.492, 10.072, -3.657], [2.492, 1.439, -3.657], [2.492, 7.194, -3.064], [0.0, 11.511, -3.064], [0.0, 2.878, -3.064], [3.249, 8.761, -2.24], [0.757, 7.066, -2.24], [3.471, 5.755, -2.24], [3.249, 0.128, -2.24], [-1.736, 11.382, -2.24], [0.979, 10.072, -2.24], [0.757, 4.445, -2.24], [3.249, 2.75, -2.24], [0.979, 1.439, -2.24], [0.0, 8.633, -1.417], [0.0, 0.0, -1.417], [2.492, 4.316, -1.417], [0.0, 5.755, -0.823], [2.492, 10.072, -0.823], [2.492, 1.439, -0.823], [1.736, 5.627, 0.0], [-0.757, 7.322, 0.0], [1.513, 8.633, 0.0], [-0.757, 9.944, 0.0], [1.736, 11.639, 0.0], [-0.979, 12.95, 0.0], [4.228, 1.311, 0.0], [1.736, 3.006, 0.0], [4.005, 4.316, 0.0], [2.492, 7.194, 0.823], [0.0, 11.511, 0.823], [0.0, 2.878, 0.823], [0.0, 8.633, 1.417], [2.492, 12.95, 1.417], [2.492, 4.316, 1.417], [0.757, 10.2, 2.24], [3.249, 8.505, 2.24], [0.979, 7.194, 2.24], [0.757, 1.567, 2.24], [0.757, 12.821, 2.24], [-1.513, 11.511, 2.24], [3.249, 5.884, 2.24], [0.757, 4.188, 2.24], [3.471, 2.878, 2.24], [2.492, 10.072, 3.064], [2.492, 1.439, 3.064], [0.0, 5.755, 3.064], [2.492, 7.194, 3.657], [0.0, 11.511, 3.657], [0.0, 2.878, 3.657], [-0.763, 7.056, 4.537], [1.741, 8.753, 4.526], [-0.988, 10.092, 4.487], [1.724, 11.401, 4.543], [1.737, 0.125, 4.549], [4.001, 1.447, 4.54], [1.718, 2.737, 4.546], [-0.756, 4.427, 4.533], [1.519, 5.747, 4.529], [-0.008, 8.667, 5.232], [2.489, 12.971, 5.328], [2.49, 4.286, 5.288], [2.487, 10.13, 5.886], [2.481, 1.4, 5.923], [0.004, 5.711, 5.875], [-1.471, 8.674, 6.68], [3.227, 5.572, 6.759], [-1.679, 11.585, 6.808], [0.924, 4.307, 6.828], [0.782, 7.241, 6.789], [0.789, 9.929, 6.792], [3.232, 2.926, 6.843], [0.737, 1.313, 6.844], [3.453, 0.005, 6.883], [2.568, 7.23, 7.335], [-0.032, 2.875, 7.712], [0.038, 11.456, 7.79], [-2.459, 12.866, 8.123], [0.038, 8.576, 8.041], [2.408, 4.265, 8.117], [-1.062, 7.16, 8.842], [1.744, 8.457, 8.976], [-0.829, 12.708, 9.06], [1.474, 2.846, 9.057], [1.578, 11.506, 9.068], [4.025, 4.075, 9.085], [-0.634, 9.978, 9.128], [1.593, 5.586, 9.344], [4.319, 1.416, 9.336], [2.481, 1.318, 9.415], [2.568, 10.076, 9.549], [-0.22, 5.658, 9.646], [2.393, 7.082, 10.227], [0.18, 2.077, 10.939], [3.706, 6.065, 11.133], [2.049, 1.669, 11.234], [2.611, 9.856, 11.433], [1.162, 7.409, 11.491], [0.095, 9.608, 11.459], [2.526, 4.102, 11.772], [0.064, 3.667, 11.957], [4.583, 0.887, 12.302], [2.732, 0.693, 12.702], [0.027, 11.812, 12.708], [-0.002, 6.061, 13.083], [2.593, 11.631, 12.958], [2.406, 8.18, 13.369], [-0.218, 8.363, 13.552], [2.414, 5.729, 13.67], [2.476, 1.999, 14.019], [0.029, 2.447, 14.134], [2.363, 10.126, 14.812], [-0.07, 9.502, 15.541], [2.495, 5.358, 16.003], [2.476, 1.581, 16.529], [2.419, 11.798, 16.514], [2.48, 3.839, 19.713], [-0.03, 1.252, 19.567], [2.443, 8.82, 19.037], [-0.027, 6.286, 18.941], [-0.055, 11.482, 19.237]]}, "structure_relaxed_in_r2scan": {"lattice_angstrom": [[4.984, 0.0, 0.0], [-2.492, 12.95, 0.0], [0.615, 3.512, 37.538]], "species": ["Yb", "Yb", "Yb", "O", "Yb", "O", "Yb", "O", "O", "Ga", "Yb", "O", "Yb", "O", "Yb", "O", "Yb", "Ga", "O", "O", "O", "Yb", "Yb", "Ga", "Ga", "Ga", "Ga", "O", "O", "O", "O", "O", "O", "O", "O", "O", "Ga", "Ga", "Ga", "Ga", "Ga", "Ga", "O", "O", "O", "O", "O", "O", "O", "O", "O", "Ga", "Ga", "Ga", "Ga", "Ga", "Ga", "O", "O", "O", "O", "O", "O", "O", "O", "O", "Ga", "Ga", "Ga", "Ga", "Ga", "Ga", "O", "O", "O", "O", "O", "O", "O", "O", "O", "Ga", "Ga", "Ga", "Ga", "Ga", "Ga", "O", "O", "O", "O", "O", "O", "O", "O", "O", "Ga", "Ga", "Ga", "Ga", "Ga", "Ga", "O", "O", "O", "O", "O", "O", "O", "O", "O", "Ga", "Ga", "Ga", "Ga", "Ga", "Ga", "O", "O", "O", "O", "O", "O", "O", "O", "O", "Ga", "Ga", "Ga", "Ga", "Ga", "Ga", "O", "O", "O", "O", "O", "O", "O", "O", "O", "Ga", "Ga", "Ga", "Ga", "Ga", "Ga", "O", "O", "O", "O", "O", "O", "O", "O", "O", "Ga", "Ga", "Ga", "Ga", "Ga", "O", "O", "O", "O", "Yb", "Yb", "O", "O", "Ga", "O", "Yb", "Yb", "Yb", "O", "O", "O", "Yb", "O", "Yb", "Yb", "Yb", "Yb", "Yb", "Yb", "Yb", "Yb", "Yb"], "cartesian_positions_angstrom": [[1.803, 8.084, -16.257], [-0.632, 10.617, -16.018], [4.42, 0.197, -15.804], [1.861, 10.6, -16.0], [1.9, 2.555, -15.762], [1.938, 0.098, -15.913], [-0.775, 5.094, -15.918], [-0.586, 2.63, -15.625], [-0.627, 10.308, -13.848], [1.64, 5.799, -14.302], [1.86, 10.45, -13.632], [1.922, 2.159, -13.527], [-0.49, 12.803, -13.449], [4.538, -0.198, -13.489], [-0.524, 2.965, -13.396], [-0.024, 5.236, -13.314], [-0.926, 7.698, -13.382], [2.085, 3.113, -11.784], [3.27, 7.068, -11.381], [-0.059, 12.323, -11.338], [0.289, 2.455, -11.28], [4.696, 0.153, -11.104], [-0.035, 5.584, -10.995], [2.468, 9.974, -10.576], [-0.083, 11.655, -9.636], [2.638, 7.143, -9.667], [0.004, 2.781, -9.454], [-0.956, 10.052, -9.152], [1.724, 11.454, -9.13], [1.596, 5.716, -9.113], [1.765, 8.748, -9.12], [4.012, 1.29, -9.014], [-0.783, 4.41, -9.082], [-0.638, 7.096, -8.95], [1.531, 0.128, -8.909], [1.733, 2.821, -8.88], [0.043, 8.652, -8.165], [2.521, 4.336, -8.129], [2.432, 12.924, -7.959], [2.441, 1.442, -7.73], [0.044, 5.777, -7.677], [2.519, 10.05, -7.618], [0.767, 9.97, -6.844], [-1.495, 8.638, -6.787], [0.814, 7.341, -6.77], [3.288, 5.634, -6.781], [3.408, -0.0, -6.736], [3.269, 2.987, -6.758], [0.972, 4.366, -6.741], [-1.76, 11.572, -6.728], [0.745, 1.305, -6.672], [2.523, 7.18, -5.915], [-0.012, 11.504, -5.898], [0.0, 2.902, -5.907], [2.496, 4.31, -5.325], [0.021, 8.615, -5.328], [4.978, 0.03, -5.238], [-0.758, 4.194, -4.494], [1.747, 5.89, -4.495], [-0.968, 7.195, -4.512], [1.75, 8.518, -4.512], [-0.742, 10.187, -4.514], [1.513, 11.509, -4.497], [-0.759, 12.806, -4.474], [4.217, 1.577, -4.461], [1.512, 2.884, -4.49], [0.0, 5.755, -3.657], [2.492, 10.072, -3.657], [2.492, 1.439, -3.657], [2.492, 7.194, -3.064], [0.0, 11.511, -3.064], [0.0, 2.878, -3.064], [3.249, 8.761, -2.24], [0.757, 7.066, -2.24], [3.471, 5.755, -2.24], [3.249, 0.128, -2.24], [-1.736, 11.382, -2.24], [0.979, 10.072, -2.24], [0.757, 4.445, -2.24], [3.249, 2.75, -2.24], [0.979, 1.439, -2.24], [0.0, 8.633, -1.417], [0.0, 0.0, -1.417], [2.492, 4.316, -1.417], [0.0, 5.755, -0.823], [2.492, 10.072, -0.823], [2.492, 1.439, -0.823], [1.736, 5.627, 0.0], [-0.757, 7.322, 0.0], [1.513, 8.633, 0.0], [-0.757, 9.944, 0.0], [1.736, 11.639, 0.0], [-0.979, 12.95, 0.0], [4.228, 1.311, 0.0], [1.736, 3.006, 0.0], [4.005, 4.316, 0.0], [2.492, 7.194, 0.823], [0.0, 11.511, 0.823], [0.0, 2.878, 0.823], [0.0, 8.633, 1.417], [2.492, 12.95, 1.417], [2.492, 4.316, 1.417], [0.757, 10.2, 2.24], [3.249, 8.505, 2.24], [0.979, 7.194, 2.24], [0.757, 1.567, 2.24], [0.757, 12.821, 2.24], [-1.513, 11.511, 2.24], [3.249, 5.884, 2.24], [0.757, 4.188, 2.24], [3.471, 2.878, 2.24], [2.492, 10.072, 3.064], [2.492, 1.439, 3.064], [0.0, 5.755, 3.064], [2.492, 7.194, 3.657], [0.0, 11.511, 3.657], [0.0, 2.878, 3.657], [-0.756, 7.07, 4.505], [1.739, 8.762, 4.502], [-0.981, 10.082, 4.475], [1.736, 11.394, 4.514], [1.737, 0.126, 4.512], [4.003, 1.433, 4.492], [1.727, 2.739, 4.494], [-0.763, 4.444, 4.495], [1.513, 5.75, 4.491], [0.001, 8.665, 5.283], [2.493, 12.967, 5.341], [2.483, 4.289, 5.298], [2.493, 10.127, 5.912], [2.492, 1.403, 5.924], [-0.007, 5.734, 5.883], [-1.486, 8.667, 6.707], [3.223, 5.625, 6.741], [-1.663, 11.6, 6.786], [0.957, 4.317, 6.749], [0.764, 7.283, 6.763], [0.776, 9.934, 6.788], [3.257, 2.956, 6.751], [0.734, 1.319, 6.778], [3.481, -0.0, 6.827], [2.535, 7.244, 7.434], [-0.007, 2.891, 7.675], [0.053, 11.477, 7.807], [-2.442, 12.904, 8.139], [0.03, 8.582, 8.107], [2.426, 4.293, 8.107], [-1.042, 7.162, 8.928], [1.763, 8.45, 8.978], [-0.784, 12.775, 9.007], [1.51, 2.866, 8.942], [1.615, 11.507, 9.012], [4.087, 4.094, 8.956], [-0.629, 9.998, 9.176], [1.582, 5.698, 9.215], [4.342, 1.439, 9.338], [2.499, 1.388, 9.471], [2.558, 10.076, 9.599], [-0.211, 5.615, 9.675], [2.406, 7.03, 10.302], [0.162, 2.126, 11.044], [3.669, 5.867, 11.166], [2.047, 1.758, 11.262], [2.569, 9.952, 11.474], [1.165, 7.504, 11.53], [0.065, 9.693, 11.58], [2.592, 4.054, 12.298], [0.1, 3.66, 12.18], [4.566, 0.924, 12.412], [2.698, 0.701, 12.729], [-0.08, 11.851, 12.542], [0.008, 6.202, 13.04], [2.594, 11.682, 12.943], [2.387, 8.286, 13.365], [-0.384, 8.421, 13.491], [2.311, 5.882, 13.694], [2.47, 2.097, 14.006], [0.067, 2.426, 14.217], [1.959, 10.198, 14.555], [0.087, 9.076, 15.565], [2.481, 5.628, 15.865], [2.506, 1.256, 16.208], [2.459, 11.455, 16.301], [2.511, 3.716, 19.194], [-0.006, 1.21, 18.986], [2.456, 8.673, 18.709], [-0.004, 6.178, 18.765], [-0.043, 11.355, 18.798]]}}], "notes_on_the_results": {"notes": ["in cell 1 one or more of the contact's atoms have at least four O neighbours, as in their oxide, which the mixed layer's thickness can miss; the barrier is that of this reacted interface", "in cell 1 the two interfaces together hold much more O than the semiconductor's formula gives, as the search could add and remove atoms; a real contact with less O to draw on could have another barrier", "the relaxation of cell 1 stopped before it had settled, so those values aren't a fully relaxed interface's", "Yb's 4f shell is in the valence; the metal's lattice, and so the strain energy that the interface energy rests on, depends on how that shell is treated", "a thin film of so reactive a metal may not keep the strain whose energy is taken out of the interface energy, and that strain energy is worth under 0.01 J/m², or under 1% of the interface energy", "at electron barriers under 0.27 eV the Fermi level is inside r²SCAN's own conduction band, whose electrons may hold the barrier up", "in its cell the two crystals have mixed, so the interface isn't abrupt: the barrier there is that of the mixed layer found, and not of the contact's own crystal and face, and the interface energy includes the heat of that reaction, as far as this thin cell and short search let it go", "the search could add or remove atoms at the chemical potentials given, as if from a reservoir, and the interface energy includes what that gained; had the two crystals been their only source, with pure elements left over, the same cells would give −4.00 J/m², or less if those elements reacted in turn", "the learned potential has this contact's own cell up to 9% from r²SCAN's, so its choice of cells is less sure"]}, "run_times": ["structure search with the learned potential PET-MAD (188 atoms): 1,060 s on 16 vCPUs (AMD EPYC).", "r²SCAN relaxation in our DFT code (188 atoms): 6,132 s on 16 vCPUs (Intel Xeon).", "r²SCAN single point in our DFT code (188 atoms): 2,300 s on 16 vCPUs (AMD EPYC).", "r²SCAN relaxation of the bulk contact, strained and unstrained, in our DFT code (1 atoms): 23 s on 4 vCPUs (AMD EPYC)."]}